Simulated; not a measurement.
{"formula": "Li2BiSbTe4", "space_group": "P2/m", "property": "refractive index and optical absorption", "method": {"name": "r²SCAN+rVV10 by independent particles, moved to HSE06's gap, without excitons, local fields, phonons or spin–orbit coupling", "program": "dft", "known_error": "In our test on PbTe, whose gap spin–orbit coupling nearly closes, this method falsely made it a solar cell of 28% efficiency."}, "notes": ["If p, d or f levels of Bi, Sb and Te form a band edge, spin–orbit coupling mixes them, which can brighten a weak or forbidden transition, though not one that parity forbids, and can shrink the spread between polarisations.", "The onsets share the error of HSE06's gap. In our tests on 56 compounds of Tl, Pb or Bi, HSE06 without spin–orbit coupling missed the measured gap by 0.5 eV on average, and was usually too wide.", "Coordinates of k are in the reciprocal axes of the conventional cell.", "The remaining notes are on the crystal's structure and ground state.", "The ground state's two gaps alone don't show whether spin–orbit coupling has inverted the bands.", "Without spin–orbit coupling, the gap in r²SCAN+rVV10 of a compound of Pb, Bi or Po can be far wider than the real one, as it is in PbTe and Bi₂Te₃.", "With spin–orbit coupling a gap in r²SCAN+rVV10 is usually too narrow, unless the bands are inverted, so it needn't be nearer the real one than the gap without."], "caution": "Some of these results are doubtful; see the notes after them.", "values": {"refractive_index_at_long_wavelengths": 4.1, "electronic_permittivity": 16.8, "refractive_index_at_589_nm": 5.62, "refractive_index_at_589_nm_by_polarisation": {"perpendicular to the bc plane": 5.23, "along c": 5.78, "along b": 5.93}, "birefringence_at_long_wavelengths": 0.232, "birefringence_at_589_nm": 0.699, "abbe_number": null, "onset_of_direct_absorption_at_1_per_μm_eV": 1.6, "onset_above_band_gap_eV": 0.32, "onset_of_direct_absorption_at_10_per_μm_eV": 1.79, "direct_absorption_at_589_nm_per_μm": 27, "efficiency_of_an_ideal_solar_cell_0.5_μm_thick_by_direct_absorption_percent": 25.8}, "structure": {"cell": {"a": 7.477, "b": 4.336, "c": 7.506, "beta": 109.49}, "sites": [["Li", "1a", 0, 0, 0], ["Li", "1f", 0, 0.5, 0.5], ["Bi", "1e", 0.5, 0.5, 0], ["Sb", "1g", 0.5, 0, 0.5], ["Te", "2m", 0.2384, 0, 0.7412], ["Te", "2n", 0.2416, 0.5, 0.2525]], "relaxed_in": "r²SCAN+rVV10", "starting_structure": "a calculated one from the Alexandria database"}, "ground_state": {"method": "r²SCAN+rVV10", "program": "dft", "energy_above_hull_meV_per_atom": 16, "magnetic_order": "none"}, "notes_on_the_results": {"notes": ["Spin–orbit coupling takes much of HSE06's gap, so this spectrum, which lacks it, may be far from the real one.", "Every transition is moved up by 0.19 eV, which makes the least direct gap 1.32 eV, as in HSE06. The band gap in HSE06 is 1.28 eV, and without phonons nothing is absorbed between the two.", "The transition across r²SCAN+rVV10's least direct gap, at the zone-boundary point k = (0.5, 0, 0), is weak: its Kane energy 2|p|²/m is 0.81 eV, as a mean over polarisations. The first transition at that point whose mean Kane energy is 1 eV or more lies 0.52 eV higher.", "Some polarisation reaches 1 per μm at 1.40 eV, and at 1.64 eV all of them do, a spread of 0.23 eV. The first polarisation lies nearly perpendicular to the bc plane and the last along b, 90° apart.", "Up to 8 eV, the mean ε₂, smoothed by 0.1 eV, has peaks of 43 at 3.1 eV and 4.4 at 5.8 eV.", "Light of 589 nm lies above the direct gap, so the index there is the real part of a complex one, which we haven't tested and which can change fast with the wavelength. The mean index rises by 0.4313 from 656 to 486 nm, for an Abbe number of 10.7, which doesn't count, since the crystal absorbs at or near those wavelengths.", "Sunlight (AM1.5G) offers 36.2 mA/cm² above the band gap of 1.28 eV, of which a film 500 nm thick on a mirror, with no reflection at its front, absorbs 28.5. With only the radiative loss of a perfect absorber with that gap, a film's efficiency would be 25.8%.", "Spin–orbit coupling, which is left out, narrows the least direct gap by 0.73 eV, and may move the onsets by as much. A solar cell's efficiency could be far from this one.", "Spin–orbit coupling may invert these bands, which would make this spectrum's edge false."]}, "run_times": {"this_property": ["HSE06 single point with band energies (8 atoms, 72 k-points, bands at 7 k-points): 30 s on 16 vCPUs (Intel Xeon).", "r²SCAN+rVV10 single point with independent-particle optics (8 atoms, 80 k-points, 92 bands, k·p interpolation between the k-points): 29 s on 4 vCPUs (AMD EPYC).", "r²SCAN+rVV10 single point with independent-particle optics (8 atoms, 80 k-points, 1 k-point for the optics, 14 empty bands): 25 s on 4 vCPUs (Intel Xeon).", "Together these used 12 vCPU-minutes."]}}